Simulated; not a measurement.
{"material": "amorphous SiO₂/largely crystalline HfO₂ with an oxide layer of 75% Rb and 25% Ti", "family": "dipole layers between amorphous silica and largely crystalline hafnia", "design": {"dopant": "Ti", "codopant": "Rb", "share": 75}, "added_cations_1e14_per_cm2": {"Rb": 5.44, "Ti": 1.81}, "method": "Learned potentials made this structure. NEP89 quenched the two films, and PET-MAD relaxed them, and then, with every mass set to 25 u, melted the middle of the stack at 5000 K, held it at 3200 K for 4.5 ps, cooled it to 1400 K in 9 ps and then to 100 K, and relaxed it. r²SCAN at 500 eV (PAW, Γ point, dipole correction) then relaxed it for up to 12 steps, towards 0.12 eV/Å. Atoms tagged 0 stayed where the potentials put them, and those tagged 2 moved as one body. The undoped stacks' and crystalline oxides' values were calculated beforehand in the DFT code, with the same PAW files. A threshold shift is the vacuum step of a blank, which is the same stack with a layer of HfO₂, less this stack's.", "check_against_measurements": "This method missed its check: for six elements, differences between mean shifts were 0.32 V off, where 0.25 was allowed and predicting no change gives 0.44. That supports a large change's direction, and not its size. The other quantities are unchecked. No measured shift was compared for Rb. Measured with Ti alone, in other stacks: about +0.25 V for 1 nm of its oxide (Maeng et al., Applied Physics Letters 96, 082905, 2010).", "limits": "There is no silicon channel, gate metal or fixed charge, and the layer was put at the interface by hand. The potentials have no explicit long-range electrostatics. PET-MAD's energies favour large dipoles more than r²SCAN's do, so it probably exaggerates differences between layers. The slab's free faces can set its gap. The melt's height is fixed by an assumed volume for each oxide, which the added thickness mostly repeats.", "note": "This is one small glass. Its step scatters from glass to glass by 0.6 to 1.2 V, depending on the layer, so only the mean of many is a prediction. A state's shares are as the DFT code divides it among the atoms, and another division would give other shares.", "zero_of_the_shifts": "The blank only adds HfO₂ to HfO₂, which should shift nothing, yet its vacuum step lies 0.26 ± 0.05 V from that of the stack with no layer, for an unknown cause. So the zero of these shifts is unsure by about that much, and those from the blank were mostly more negative than the measured ones.", "threshold_shift_of_all_cells_V": {"mean": -1.564, "standard_error": 0.106, "cells": 126, "mean_from_the_stack_with_no_layer": -1.302}, "r2SCAN": {"vacuum_step_hafnia_less_silica_eV": -1.756, "slab_gap_eV": 2.793, "highest_filled_state_shares": {"O": 0.97, "Si": 0.03, "Hf": 0.0, "Rb": 0.0, "Ti": 0.0}, "lowest_empty_state_shares": {"O": 0.2, "Si": 0.0, "Hf": 0.07, "Rb": 0.0, "Ti": 0.73}, "threshold_shift_V": 0.872, "largest_force_left_eV_per_angstrom": 0.114, "dopants": {"Rb": {"effective_coordination_number": 4.92, "oxygen_bond_angstrom": 2.954, "share_of_its_oxygens_on_Si": 0.5, "share_of_its_oxygens_on_Hf": 0.5}, "Ti": {"effective_coordination_number": 4.21, "oxygen_bond_angstrom": 1.875, "share_of_its_oxygens_on_Si": 0.11, "share_of_its_oxygens_on_Hf": 0.89}}, "Si_O_Si_bridges": 47, "oxygens_on_one_Si": 3, "O_O_bonds": 0}, "structure_from_the_learned_potentials": {"cell_angstrom": [10.5, 10.5, 29.0], "elements": "O Si O O O O Si O O O Si O O Si O O Si Si Si O O Si O O O Si Si O Si O O O Si O O Si Si O O Si O Si O Si O O O O Si Si O O Si O O Si O O Si O O O O O O O Si O O O Si O O O Hf O O O O O Hf O O Hf O O Hf O O O Hf O O O Hf O O O Hf O Hf O O O O O O O O O O O Hf O O Hf Hf Hf O O Hf O O Hf Hf Hf Hf Hf Hf Hf O O O Hf Hf Hf O O O O O O Hf O Rb Ti O Ti O O O Rb Rb O O Rb Rb Rb O", "tags": "010010001011001101110100101100110100100110001000000100100001011101101111112212221112112212212112212111222112122222112122222121222111111121111212111111111111111", "positions_angstrom": [[7.891, 5.193, 6.208], [9.257, 1.882, 10.331], [6.822, 0.282, 7.938], [1.609, 0.13, 7.889], [2.105, 1.113, 10.042], [0.536, 1.276, 5.767], [8.693, 3.921, 6.873], [8.406, 7.182, 7.91], [3.213, 9.223, 13.042], [0.491, 7.145, 7.802], [8.694, 4.719, 9.982], [7.782, 1.744, 9.754], [2.058, 3.404, 5.259], [9.74, 7.282, 8.848], [9.615, 6.1, 10.008], [7.026, 9.082, 9.909], [4.563, 2.6, 8.147], [1.827, 8.321, 12.839], [2.975, 5.533, 11.543], [7.235, 4.937, 10.575], [5.439, 8.671, 7.642], [9.834, 9.435, 11.15], [3.94, 5.146, 5.12], [1.858, 6.798, 5.529], [2.725, 5.686, 9.905], [4.308, 0.776, 5.818], [5.787, 5.937, 10.62], [1.025, 8.062, 14.17], [6.03, 9.64, 8.792], [7.02, 7.79, 5.736], [6.465, 1.35, 16.65], [4.001, 0.862, 11.844], [7.302, 1.797, 8.204], [9.852, 8.707, 9.682], [4.41, 7.724, 5.374], [0.564, 7.515, 6.206], [6.964, 8.58, 11.451], [9.622, 7.086, 5.578], [4.414, 2.258, 5.07], [3.764, 0.962, 10.241], [0.77, 9.182, 11.847], [1.221, 1.483, 8.691], [6.127, 2.892, 8.245], [3.434, 6.524, 5.856], [4.639, 5.441, 11.761], [3.928, 3.719, 7.193], [5.436, 10.142, 5.461], [4.317, 1.161, 7.41], [8.194, 6.815, 6.329], [3.628, 3.622, 5.604], [8.135, 2.38, 6.92], [2.339, 6.965, 12.121], [0.884, 2.815, 6.188], [3.536, 6.479, 7.466], [10.19, 1.644, 9.049], [1.424, 10.497, 6.267], [8.848, 4.271, 8.433], [2.868, 0.084, 5.53], [5.616, 8.594, 6.025], [9.419, 3.438, 10.857], [0.703, 9.109, 5.948], [6.693, 7.025, 11.593], [2.252, 4.364, 12.334], [4.72, 10.314, 9.604], [10.112, 3.799, 6.099], [4.104, 2.435, 9.675], [4.0, 6.171, 8.991], [1.507, 2.741, 7.704], [5.203, 5.094, 9.212], [8.522, 8.886, 11.988], [4.525, 10.16, 12.841], [4.855, 7.277, 9.884], [8.636, 1.146, 18.134], [6.699, 1.135, 20.142], [10.124, 0.675, 22.401], [8.377, 10.059, 22.114], [1.442, 3.78, 18.343], [6.625, 9.737, 23.926], [8.375, 7.335, 21.922], [8.372, 2.085, 21.914], [10.233, 4.956, 18.5], [3.302, 4.62, 16.506], [5.017, 6.251, 18.16], [4.874, 8.589, 23.503], [10.112, 8.684, 20.088], [7.659, 3.636, 18.815], [1.373, 8.591, 23.507], [1.373, 4.812, 22.116], [9.038, 1.932, 15.091], [4.873, 10.06, 22.111], [8.373, 3.336, 23.5], [9.643, 3.998, 16.896], [8.374, 4.81, 22.114], [1.22, 1.048, 18.295], [8.318, 7.505, 19.715], [3.125, 2.044, 23.87], [3.128, 7.295, 23.879], [1.342, 6.262, 18.22], [6.624, 5.924, 22.405], [3.02, 0.885, 20.229], [1.386, 2.412, 19.819], [1.227, 9.001, 18.142], [4.871, 4.812, 22.115], [6.62, 7.296, 23.874], [6.623, 2.044, 23.868], [6.654, 6.226, 20.303], [3.158, 3.37, 20.031], [4.87, 7.336, 21.919], [4.957, 0.359, 14.232], [4.871, 2.085, 21.914], [10.12, 2.043, 23.873], [1.373, 10.06, 22.114], [3.123, 0.675, 22.399], [1.37, 7.338, 21.924], [5.834, 9.337, 16.744], [8.505, 2.27, 19.881], [8.375, 8.588, 23.505], [2.86, 10.31, 18.388], [3.122, 9.737, 23.927], [1.37, 2.088, 21.917], [4.872, 3.336, 23.5], [10.125, 9.735, 23.93], [10.121, 7.293, 23.882], [1.408, 7.535, 19.727], [10.123, 5.926, 22.408], [3.276, 4.814, 18.367], [1.372, 3.338, 23.502], [6.625, 0.673, 22.399], [3.122, 5.926, 22.407], [6.825, 10.319, 18.266], [6.464, 8.753, 19.594], [3.133, 6.214, 20.245], [8.498, 9.076, 18.126], [8.159, 2.694, 16.547], [4.938, 7.38, 19.811], [4.766, 2.15, 19.793], [6.623, 4.484, 23.928], [10.108, 3.497, 19.987], [6.847, 4.389, 16.421], [10.112, 6.22, 20.238], [3.33, 8.623, 19.432], [10.123, 4.484, 23.93], [10.146, 10.119, 18.713], [3.122, 4.484, 23.93], [4.862, 4.167, 14.259], [5.036, 0.285, 16.075], [5.149, 3.736, 18.632], [6.604, 5.006, 18.053], [9.642, 0.607, 11.277], [4.798, 0.629, 18.429], [8.316, 6.142, 18.254], [1.414, 1.833, 12.647], [1.369, 2.673, 15.928], [10.114, 0.912, 20.308], [3.239, 0.079, 16.434], [2.97, 7.474, 15.983], [10.336, 5.594, 13.17], [9.104, 9.665, 14.779], [5.88, 9.452, 12.293]]}, "structure_after_r2SCAN": {"cell_angstrom": [10.5, 10.5, 29.0], "elements": "O Si O O O O Si O O O Si O O Si O O Si Si Si O O Si O O O Si Si O Si O O O Si O O Si Si O O Si O Si O Si O O O O Si Si O O Si O O Si O O Si O O O O O O O Si O O O Si O O O Hf O O O O O Hf O O Hf O O Hf O O O Hf O O O Hf O O O Hf O Hf O O O O O O O O O O O Hf O O Hf Hf Hf O O Hf O O Hf Hf Hf Hf Hf Hf Hf O O O Hf Hf Hf O O O O O O Hf O Rb Ti O Ti O O O Rb Rb O O Rb Rb Rb O", "tags": "010010001011001101110100101100110100100110001000000100100001011101101111112212221112112212212112212111222112122222112122222121222111111121111212111111111111111", "positions_angstrom": [[7.891, 5.193, 6.208], [9.255, 1.88, 10.323], [6.822, 0.282, 7.938], [1.609, 0.13, 7.889], [2.109, 1.119, 10.04], [0.536, 1.276, 5.767], [8.693, 3.921, 6.873], [8.406, 7.182, 7.91], [3.226, 9.299, 13.11], [0.491, 7.145, 7.802], [8.708, 4.714, 9.975], [7.781, 1.757, 9.754], [2.058, 3.404, 5.259], [9.74, 7.282, 8.848], [9.63, 6.095, 10.0], [7.04, 9.101, 9.91], [4.563, 2.6, 8.147], [1.866, 8.364, 12.832], [3.024, 5.588, 11.555], [7.256, 4.939, 10.574], [5.439, 8.671, 7.642], [9.842, 9.438, 11.151], [3.94, 5.146, 5.12], [1.858, 6.798, 5.529], [2.761, 5.672, 9.915], [4.308, 0.776, 5.818], [5.814, 5.942, 10.602], [1.076, 8.041, 14.158], [6.03, 9.64, 8.792], [7.02, 7.79, 5.736], [6.695, 1.455, 16.6], [4.015, 0.884, 11.837], [7.302, 1.797, 8.204], [9.854, 8.697, 9.692], [4.41, 7.724, 5.374], [0.564, 7.515, 6.206], [6.973, 8.59, 11.446], [9.622, 7.086, 5.578], [4.414, 2.258, 5.07], [3.764, 0.963, 10.232], [0.777, 9.2, 11.856], [1.221, 1.483, 8.691], [6.127, 2.892, 8.245], [3.434, 6.524, 5.856], [4.681, 5.453, 11.76], [3.928, 3.719, 7.193], [5.436, 10.142, 5.461], [4.317, 1.161, 7.41], [8.194, 6.815, 6.329], [3.628, 3.622, 5.604], [8.135, 2.38, 6.92], [2.441, 7.066, 12.06], [0.884, 2.815, 6.188], [3.536, 6.479, 7.466], [10.187, 1.64, 9.042], [1.424, 10.497, 6.267], [8.848, 4.271, 8.433], [2.868, 0.084, 5.53], [5.616, 8.594, 6.025], [9.426, 3.436, 10.852], [0.703, 9.109, 5.948], [6.723, 7.033, 11.57], [2.289, 4.46, 12.393], [4.723, 10.313, 9.603], [10.112, 3.799, 6.099], [4.107, 2.439, 9.677], [4.018, 6.172, 8.983], [1.507, 2.741, 7.704], [5.235, 5.108, 9.196], [8.528, 8.893, 11.992], [4.55, 10.204, 12.846], [4.868, 7.279, 9.877], [8.89, 1.238, 18.07], [6.962, 1.236, 20.082], [10.388, 0.793, 22.347], [8.641, 10.177, 22.06], [1.699, 3.865, 18.298], [6.889, 9.855, 23.871], [8.639, 7.453, 21.868], [8.636, 2.203, 21.86], [10.484, 5.031, 18.44], [3.601, 4.607, 16.464], [5.27, 6.334, 18.103], [5.138, 8.707, 23.449], [10.371, 8.777, 20.046], [7.946, 3.753, 18.777], [1.637, 8.709, 23.452], [1.637, 4.93, 22.062], [9.267, 1.93, 15.042], [5.137, 10.178, 22.057], [8.637, 3.454, 23.446], [9.91, 4.038, 16.849], [8.638, 4.928, 22.06], [1.485, 1.122, 18.239], [8.576, 7.6, 19.647], [3.389, 2.162, 23.816], [3.392, 7.413, 23.825], [1.59, 6.345, 18.146], [6.888, 6.042, 22.351], [3.294, 0.972, 20.178], [1.644, 2.493, 19.756], [1.49, 9.069, 18.124], [5.135, 4.93, 22.061], [6.884, 7.414, 23.819], [6.887, 2.162, 23.814], [6.921, 6.326, 20.25], [3.429, 3.437, 19.951], [5.134, 7.454, 21.865], [5.066, 0.448, 14.194], [5.135, 2.203, 21.86], [10.384, 2.161, 23.819], [1.637, 10.178, 22.059], [3.387, 0.793, 22.345], [1.634, 7.456, 21.87], [6.167, 9.427, 16.645], [8.77, 2.366, 19.822], [8.639, 8.706, 23.451], [3.119, 10.37, 18.358], [3.386, 9.855, 23.872], [1.634, 2.206, 21.862], [5.136, 3.454, 23.446], [10.389, 9.853, 23.875], [10.385, 7.411, 23.828], [1.671, 7.602, 19.66], [10.387, 6.044, 22.354], [3.558, 4.867, 18.312], [1.636, 3.456, 23.448], [6.889, 0.791, 22.344], [3.386, 6.044, 22.353], [7.086, 10.408, 18.207], [6.704, 8.844, 19.516], [3.391, 6.296, 20.187], [8.755, 9.164, 18.091], [8.422, 2.744, 16.483], [5.198, 7.458, 19.756], [5.035, 2.221, 19.738], [6.887, 4.602, 23.874], [10.372, 3.581, 19.931], [7.103, 4.442, 16.369], [10.37, 6.312, 20.169], [3.603, 8.7, 19.393], [10.387, 4.602, 23.876], [10.412, 10.196, 18.67], [3.386, 4.602, 23.876], [5.086, 4.01, 14.147], [5.282, 0.35, 16.038], [5.441, 3.819, 18.612], [6.863, 5.089, 17.984], [9.636, 0.601, 11.266], [5.06, 0.702, 18.358], [8.574, 6.252, 18.18], [1.35, 1.964, 12.59], [1.636, 2.749, 15.851], [10.372, 1.006, 20.25], [3.5, 0.051, 16.417], [3.136, 7.467, 15.852], [10.352, 5.668, 13.095], [9.094, 9.566, 14.786], [5.868, 9.432, 12.291]]}, "run_times": ["melt and quench of 2 cells with the learned potential PET-MAD, 64 runs (159 atoms): 2,963 to 5,869 s each on 4 vCPUs (AMD EPYC, Intel Xeon).", "r²SCAN relaxation, 126 runs (159 atoms): 98 to 1,283 s each on 16 vCPUs (AMD EPYC, Intel Xeon).", "HSE06 single point, 4 runs (159 atoms): 597 to 708 s each on 16 vCPUs (AMD EPYC)."]}